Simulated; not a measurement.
{"formula": "YRhBi", "space_group": "F-43m", "property": "relaxed structure and formation energy", "method": {"name": "r²SCAN", "program": "dft", "known_error": "On compounds other than oxides and halides in our tests, it missed measured formation enthalpies by 0.06 eV per atom and volumes by 1.6% on average. Its competing phases and elements may have used any of our builds. Put on one zero, their energies agreed within 0.13 meV per atom in nine of ten, but about one magnetic run in fifty ended in another state."}, "notes": ["A learned potential took the relaxation's first steps, and DFT finished it. No distortion of lower symmetry was looked for, except any that an order of spins or orbitals brings, so the crystal may be unstable against one.", "The values with spin–orbit coupling rest on a further run, with no atom moved. All the others leave it out. In our tests on four compounds of Pb, formation energies lay 0.12 eV per atom below measured enthalpies on average without the coupling, and 0.03 below with it.", "The hull is built from a list of measured and predicted phases of these elements, in the same method. Most of those were relaxed by a learned potential and then loosely by DFT, which in a few left the potential's cell as it was.", "In our tests the cohesive energies of 22 transition metals missed by 0.4 eV per atom on average, and a compound carries its elements' errors in proportion.", "Without spin–orbit coupling, which lowers free atoms of Tl, Pb, Bi and Po, the cohesive energy is too high.", "The states at the Fermi level are averaged over about 0.1 eV.", "The formation energy is relative to hcp Y (ferromagnetic in r²SCAN, unlike the real metal; the moments lower that metal by about 40 meV per Y atom), fcc Rh and rhombohedral Bi."], "values": {"formation_energy_eV_per_atom": -0.844, "energy_above_hull_meV_per_atom": 9, "cohesive_energy_eV_per_atom": 4.79, "band_gap_eV": 0.0, "states_at_fermi_level_per_eV_per_atom": 0.95, "unenhanced_sommerfeld_coefficient_mJ_per_K2_per_mol_of_atoms": 2.23, "density_g_per_cm3": 9.13, "volume_Å3_per_atom": 24.29, "magnetic_order": "none", "formation_energy_with_spin_orbit_eV_per_atom": -0.807, "band_gap_with_spin_orbit_eV": 0.0, "states_at_fermi_level_with_spin_orbit_per_eV_per_atom": 0.95, "dimensions_of_bonding": 3, "is_polar": false, "nearest_neighbours_Å": {"Rh–Bi": 2.87, "Y–Rh": 2.87}, "neighbours": {"Y": "4 Rh at 2.87 Å and 6 Bi at 3.32 Å", "Rh": "4 Y at 2.87 Å and 4 Bi at 2.87 Å", "Bi": "4 Rh at 2.87 Å and 6 Y at 3.32 Å"}, "lowest_mixture_of_other_formulas": [{"formula": "YBi", "space_group": "Fm-3m", "share_of_atoms": 0.4, "formation_energy_eV_per_atom": -1.128, "structure_is_from": "the Materials Project"}, {"formula": "YRh2", "space_group": "Fd-3m", "share_of_atoms": 0.4, "formation_energy_eV_per_atom": -0.774, "structure_is_from": "the Materials Project"}, {"formula": "RhBi2", "space_group": "P2_1/c", "share_of_atoms": 0.2, "formation_energy_eV_per_atom": -0.22, "structure_is_from": "the Materials Project"}], "energy_above_that_mixture_meV_per_atom": -39}, "structure": {"cell": {"a": 6.631}, "sites": [["Y", "4a", 0, 0, 0], ["Rh", "4c", 0.25, 0.25, 0.25], ["Bi", "4b", 0.5, 0.5, 0.5]], "relaxed_in": "r²SCAN", "before_relaxation": {"source": "a calculated one from the Open Quantum Materials Database", "space_group": "F-43m", "cell": {"a": 6.672}, "sites": [["Y", "4a", 0, 0, 0], ["Rh", "4c", 0.25, 0.25, 0.25], ["Bi", "4b", 0.5, 0.5, 0.5]]}}, "notes_on_the_results": {"notes": ["The crystal lies 9 meV per atom above another structure of this formula, one from our own calculations in space group F-43m too but with its atoms arranged differently. That structure has a formation energy of −0.853 eV per atom and 24.0 Å³ per atom, and is listed with 24 atoms in its primitive cell. On its own mesh of k-points, that structure's gap is zero in r²SCAN.", "No lower state came from starting with parallel or opposed spins."]}, "run_times": {"relaxation_and_ground_state": ["The learned potential PET-MAD, first guess at the structure, which DFT may not use (3 atoms): 9 s on 4 vCPUs (Intel Xeon).", "r²SCAN single point, 12 runs: from 3 s (3 atoms, 5×5×5 k-mesh, spin-polarised) to 15 s (6 atoms, 256 k-points, spin-polarised, light settings) on 4 vCPUs, summing to 75 s.", "r²SCAN relaxation, 2 runs (3 atoms): 4 s (8×8×8 k-mesh, 4 steps) and 7 s (14×14×14 k-mesh, 3 steps) on 4 vCPUs (AMD EPYC).", "r²SCAN single point with band energies (3 atoms, 9×9×9 k-mesh, bands at 108 k-points): 7 s on 4 vCPUs (Intel Xeon).", "r²SCAN single point with density of states (3 atoms, 12×12×12 k-mesh): 9 s on 4 vCPUs (Intel Xeon).", "r²SCAN+SOC single point with density of states (3 atoms, 12×12×12 k-mesh): 23 s on 16 vCPUs (Intel Xeon).", "Together these used 14 vCPU-minutes."]}}